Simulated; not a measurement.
{"material": "PdCu₃ on InAlAs₂(001)", "family": "metallic compounds on III–V and II–VI semiconductors", "design": {"semiconductor": "InAlAs2", "face": "(001)", "contact": "PdCu3"}, "name": "PdCu₃ on InAlAs₂(001)", "semiconductor": "InAlAs2", "semiconductor_face": "(001)", "contact": "PdCu3", "contact_structure": "relaxed from COD 5910109", "contact_space_group": "Pm-3m", "spin": "none, so any magnetic order is left out", "terminating_element": null, "segregated_element": null, "method": "Periodic cells of alternating semiconductor and contact, each with two interfaces and its own orientation of the contact, which takes the strain. The learned potential PET-MAD chose each cell's endings and arrangement. Our DFT code then relaxed all but the semiconductor's middle in r²SCAN (PAW, 480 eV). A barrier joins r²SCAN's Fermi level to the bulk's HSE06 band edges through the electrostatic potential in that middle, with spin–orbit coupling in the valence edge. It and the interface energy are means of the cell's two interfaces. The interface energy is against the bulk semiconductor and the strained contact, whose strain energy is the learned potential's, at the chemical potentials given, which are in the middle of any range that is left free, and against the pure element for any added atoms. That with no reservoir has each cell at the potentials that favour it least, of those that the two crystals allow with the difference between the two mixed elements held as given. A relaxation has settled once its forces are under 0.12 eV/Å and the next step promises under 0.03 eV, or once they are under 0.35 eV/Å and two steps have gained under 0.03 eV.", "check_against_measurements": {"summary": "This method failed its comparison with measurements on such contacts. Against 47 published barriers of cleanly laid contacts on III–V crystals, nearly all pure metals and two on an antimony-covered face, it was 0.30 eV off (root mean square), and 0.19 eV too low on average. The difference between two contacts on one crystal was 0.22 eV off, which is worse than the 0.17 eV of predicting none, though the difference between two semiconductors under one metal did beat that. These compounds, the ordered alloys and interface energies are unchecked. So these values are this method's, and aren't known to be a real contact's.", "properties": {}}, "notes": ["arsenic's chemical potential is against its layers as r²SCAN relaxed them, which lie much further apart than in grey arsenic", "every interface is clean and at 0 K; the search lets the outer 3 to 4 Å of each crystal mix, which for a reactive metal can take up most or all of the contact, as that may be only 11 Å thick", "the search is short and can miss the lowest arrangement, and the barriers have no image lowering or band bending", "the k-mesh is shifted to leave out the zone's centre, so states at a band's very edge aren't sampled; a negative barrier means that the Fermi level lies in the band, and its size is rough", "VASP supplied the band edges' small steps from the k-mesh to the true extrema, and the spin–orbit shift", "the two mixed elements' chemical potentials differ as the energies of formation of InAs and AlAs do, or as nearly as the contact allows", "InAlAs₂ is an ordered crystal, which stands for the alloy with equal parts"], "caution": "Some of these results are doubtful; see the notes after them.", "electron_barrier_eV": 0.74, "hole_barrier_eV": 0.62, "hse06_band_gap_eV": 1.36, "interface_energy_J_per_m2": 0.67, "interface_energy_with_no_reservoir_J_per_m2": 0.84, "values_are": "means over the cells", "cells_without_a_result": 0, "barrier_standard_error_eV": 0.14, "barrier_standard_error_is": "from the 0.14 eV by which such a contact's cells usually scatter", "chemical_potentials_against_the_elements_eV": {"In": -0.37, "Al": -0.85, "As": -0.37, "Pd": -0.2, "Cu": -0.07}, "cells": [{"contact_face": "(100)", "contact_strains_percent": [1.2, 1.2], "area_angstrom2": 69.1, "formula": "Al14As30Cu65In16Pd29", "electron_barrier_eV": 0.74, "hole_barrier_eV": 0.62, "interface_energy_J_per_m2": 0.67, "rough_electron_barriers_at_the_semiconductors_upper_and_lower_faces_from_the_field_in_its_middle_eV": [0.66, 0.81], "depth_of_the_deepest_atom_whose_bonding_differs_from_the_bulks_angstrom": 4.3, "k_mesh": [4, 4, 1], "largest_force_eV_per_angstrom": 0.048, "relaxation_settled": true, "thickest_mixed_layer_angstrom": 2.5, "contact_atoms": 94, "contact_atoms_over_3.6_angstrom_from_the_semiconductors": 62, "structure_from_the_learned_potential": {"lattice_angstrom": [[8.311, 0.0, 0.0], [0.0, 8.311, 0.0], [1.868, 3.343, 38.605]], "species": ["Cu", "Cu", "Cu", "Cu", "Cu", "Cu", "Cu", "Cu", "Cu", "Cu", "Cu", "Cu", "Cu", "Cu", "Pd", "Cu", "Pd", "Pd", "Pd", "Pd", "As", "As", "In", "In", "Pd", "Pd", "In", "In", "As", "As", "As", "As", "Al", "Al", "Al", "Al", "As", "As", "As", "As", "In", "In", "In", "In", "As", "As", "As", "As", "Al", "Al", "Al", "Al", "As", "As", "As", "As", "In", "In", "In", "In", "As", "As", "As", "As", "Al", "Al", "Al", "Al", "As", "As", "As", "As", "In", "In", "In", "In", "As", "Pd", "As", "Pd", "Pd", "As", "As", "Al", "Pd", "Pd", "Cu", "Pd", "Cu", "Cu", "Cu", "Pd", "Al", "Cu", "Cu", "Cu", "Cu", "Cu", "Cu", "Cu", "Cu", "Cu", "Cu", "Cu", "Pd", "Cu", "Pd", "Cu", "Pd", "Cu", "Pd", "Cu", "Pd", "Cu", "Cu", "Cu", "Cu", "Cu", "Cu", "Cu", "Cu", "Cu", "Cu", "Cu", "Pd", "Cu", "Pd", "Cu", "Pd", "Cu", "Pd", "Cu", "Pd", "Cu", "Cu", "Cu", "Cu", "Cu", "Cu", "Cu", "Cu", "Cu", "Cu", "Cu", "Pd", "Cu", "Pd", "Cu", "Pd", "Cu", "Pd", "Cu", "Pd", "Cu"], "cartesian_positions_angstrom": [[7.417, 5.089, -14.517], [4.935, 5.936, -14.529], [3.254, 0.985, -14.5], [1.588, 4.326, -14.486], [5.777, 0.144, -14.519], [2.42, 6.819, -14.49], [4.113, 3.495, -14.494], [6.589, 2.626, -14.496], [8.291, 7.62, -14.461], [0.774, 1.773, -14.457], [4.082, 7.628, -12.804], [2.468, 2.627, -12.782], [0.725, 6.01, -12.689], [7.469, 0.942, -12.698], [6.564, 6.699, -12.71], [5.724, 4.277, -12.662], [8.191, 3.457, -12.644], [3.281, 5.215, -12.646], [4.934, 1.802, -12.668], [1.687, 0.167, -12.51], [1.628, 4.164, -11.126], [5.683, 0.005, -11.123], [6.636, 2.568, -10.466], [2.381, 6.758, -10.417], [4.064, 3.536, -10.617], [8.11, 7.767, -10.574], [2.151, 1.498, -10.147], [6.285, 5.58, -10.193], [4.22, 6.225, -8.609], [0.136, 6.179, -8.613], [0.07, 2.041, -8.569], [4.335, 2.059, -8.6], [-0.051, -0.063, -7.264], [0.024, 4.124, -7.239], [4.195, 8.288, -7.256], [4.098, 4.132, -7.268], [6.231, -0.002, -5.879], [6.218, 4.161, -5.932], [2.076, 0.0, -5.936], [2.07, 4.155, -5.878], [6.233, 6.233, -4.298], [6.233, 2.078, -4.298], [2.078, 6.233, -4.298], [2.078, 2.078, -4.298], [0.0, 6.233, -2.695], [0.0, 2.078, -2.695], [4.156, 6.233, -2.695], [4.156, 2.078, -2.695], [0.0, 0.0, -1.348], [0.0, 4.156, -1.348], [4.156, 8.311, -1.348], [4.156, 4.156, -1.348], [6.233, 0.0, 0.0], [6.233, 4.156, 0.0], [2.078, 0.0, 0.0], [2.078, 4.156, 0.0], [6.233, 6.233, 1.603], [6.233, 2.078, 1.603], [2.078, 6.233, 1.603], [2.078, 2.078, 1.603], [0.0, 6.233, 3.206], [0.0, 2.078, 3.206], [4.156, 6.233, 3.206], [4.156, 2.078, 3.206], [0.0, 0.0, 4.554], [0.0, 4.156, 4.554], [4.156, 8.311, 4.554], [4.156, 4.156, 4.554], [6.202, -0.085, 5.903], [6.232, 4.066, 5.871], [2.09, 0.136, 5.898], [2.098, 4.232, 5.963], [6.002, 2.034, 7.518], [2.196, 6.426, 7.56], [6.173, 6.059, 7.547], [2.27, 2.174, 7.651], [8.295, 1.449, 8.951], [6.289, 8.159, 9.138], [0.075, 6.241, 9.386], [2.332, 4.461, 9.517], [4.164, 1.991, 9.515], [5.007, 4.376, 9.588], [3.742, 7.843, 9.603], [8.052, 3.731, 9.763], [1.825, 6.79, 11.287], [6.785, 5.147, 11.353], [7.624, 7.667, 11.439], [0.158, 1.836, 11.402], [4.267, 5.938, 11.397], [5.938, 2.648, 11.483], [2.611, 0.987, 11.485], [5.122, 0.157, 11.559], [3.398, 3.431, 11.561], [1.02, 4.316, 11.786], [0.982, 0.132, 13.239], [5.133, 4.337, 13.237], [0.128, 6.045, 13.259], [6.834, 0.983, 13.27], [5.976, 6.79, 13.268], [7.585, 3.461, 13.291], [3.427, 7.608, 13.268], [4.304, 1.851, 13.28], [2.71, 5.189, 13.29], [1.83, 2.574, 13.313], [3.487, 3.494, 15.075], [5.968, 2.65, 15.095], [0.15, 1.804, 15.083], [2.647, 0.972, 15.105], [5.136, 0.155, 15.056], [7.625, 7.643, 15.097], [1.799, 6.811, 15.096], [4.317, 5.988, 15.106], [6.803, 5.15, 15.077], [0.979, 4.317, 15.048], [5.145, 4.318, 16.888], [4.307, 1.818, 16.881], [1.813, 2.658, 16.879], [0.974, 0.159, 16.9], [6.792, 0.99, 16.892], [5.971, 6.814, 16.892], [3.48, 7.639, 16.891], [2.638, 5.143, 16.884], [0.146, 5.97, 16.893], [7.635, 3.481, 16.884], [3.479, 3.484, 18.684], [5.97, 2.654, 18.696], [0.152, 1.822, 18.7], [2.643, 0.991, 18.69], [5.138, 0.162, 18.699], [7.63, 7.64, 18.701], [1.813, 6.805, 18.694], [4.307, 5.978, 18.69], [6.801, 5.145, 18.7], [0.982, 4.312, 18.694], [5.133, 4.319, 20.501], [4.302, 1.827, 20.498], [1.819, 2.655, 20.496], [0.987, 0.154, 20.502], [6.802, 0.994, 20.506], [5.961, 6.81, 20.501], [3.472, 7.638, 20.499], [2.647, 5.142, 20.493], [0.153, 5.972, 20.502], [7.631, 3.484, 20.509], [3.473, 3.49, 22.308], [5.971, 2.654, 22.299], [0.172, 1.823, 22.316], [2.642, 0.989, 22.301], [5.127, 0.167, 22.31], [7.634, 7.636, 22.28], [1.823, 6.786, 22.31], [4.302, 5.986, 22.319], [6.791, 5.154, 22.311], [0.986, 4.312, 22.308]]}, "structure_relaxed_in_r2scan": {"lattice_angstrom": [[8.311, 0.0, 0.0], [0.0, 8.311, 0.0], [1.883, 3.35, 38.614]], "species": ["Cu", "Cu", "Cu", "Cu", "Cu", "Cu", "Cu", "Cu", "Cu", "Cu", "Cu", "Cu", "Cu", "Cu", "Pd", "Cu", "Pd", "Pd", "Pd", "Pd", "As", "As", "In", "In", "Pd", "Pd", "In", "In", "As", "As", "As", "As", "Al", "Al", "Al", "Al", "As", "As", "As", "As", "In", "In", "In", "In", "As", "As", "As", "As", "Al", "Al", "Al", "Al", "As", "As", "As", "As", "In", "In", "In", "In", "As", "As", "As", "As", "Al", "Al", "Al", "Al", "As", "As", "As", "As", "In", "In", "In", "In", "As", "Pd", "As", "Pd", "Pd", "As", "As", "Al", "Pd", "Pd", "Cu", "Pd", "Cu", "Cu", "Cu", "Pd", "Al", "Cu", "Cu", "Cu", "Cu", "Cu", "Cu", "Cu", "Cu", "Cu", "Cu", "Cu", "Pd", "Cu", "Pd", "Cu", "Pd", "Cu", "Pd", "Cu", "Pd", "Cu", "Cu", "Cu", "Cu", "Cu", "Cu", "Cu", "Cu", "Cu", "Cu", "Cu", "Pd", "Cu", "Pd", "Cu", "Pd", "Cu", "Pd", "Cu", "Pd", "Cu", "Cu", "Cu", "Cu", "Cu", "Cu", "Cu", "Cu", "Cu", "Cu", "Cu", "Pd", "Cu", "Pd", "Cu", "Pd", "Cu", "Pd", "Cu", "Pd", "Cu"], "cartesian_positions_angstrom": [[7.407, 5.078, -14.542], [4.921, 5.931, -14.553], [3.243, 0.984, -14.514], [1.564, 4.312, -14.513], [5.763, 0.153, -14.551], [2.415, 6.819, -14.513], [4.095, 3.483, -14.518], [6.578, 2.621, -14.522], [8.289, 7.614, -14.493], [0.762, 1.775, -14.479], [4.08, 7.632, -12.841], [2.465, 2.62, -12.812], [0.722, 5.993, -12.748], [7.473, 0.919, -12.739], [6.567, 6.697, -12.756], [5.7, 4.288, -12.701], [8.153, 3.434, -12.638], [3.265, 5.208, -12.678], [4.944, 1.814, -12.688], [1.67, 0.156, -12.521], [1.621, 4.168, -11.17], [5.706, 0.005, -11.176], [6.607, 2.56, -10.461], [2.389, 6.757, -10.441], [4.089, 3.579, -10.61], [8.115, 7.708, -10.591], [2.158, 1.499, -10.176], [6.269, 5.601, -10.217], [4.209, 6.235, -8.598], [0.141, 6.173, -8.602], [0.069, 2.037, -8.58], [4.325, 2.083, -8.588], [-0.049, -0.064, -7.258], [0.023, 4.119, -7.237], [4.203, 8.3, -7.25], [4.094, 4.139, -7.249], [6.235, -0.001, -5.869], [6.218, 4.162, -5.92], [2.079, 0.002, -5.929], [2.064, 4.154, -5.867], [6.233, 6.233, -4.298], [6.233, 2.078, -4.298], [2.078, 6.233, -4.298], [2.078, 2.078, -4.298], [0.0, 6.233, -2.695], [0.0, 2.078, -2.695], [4.156, 6.233, -2.695], [4.156, 2.078, -2.695], [0.0, 0.0, -1.348], [0.0, 4.156, -1.348], [4.156, 8.311, -1.348], [4.156, 4.156, -1.348], [6.233, 0.0, 0.0], [6.233, 4.156, 0.0], [2.078, 0.0, 0.0], [2.078, 4.156, 0.0], [6.233, 6.233, 1.603], [6.233, 2.078, 1.603], [2.078, 6.233, 1.603], [2.078, 2.078, 1.603], [0.0, 6.233, 3.206], [0.0, 2.078, 3.206], [4.156, 6.233, 3.206], [4.156, 2.078, 3.206], [0.0, 0.0, 4.554], [0.0, 4.156, 4.554], [4.156, 8.311, 4.554], [4.156, 4.156, 4.554], [6.206, -0.068, 5.922], [6.232, 4.089, 5.861], [2.086, 0.114, 5.894], [2.101, 4.222, 5.958], [5.988, 2.085, 7.524], [2.219, 6.412, 7.572], [6.152, 6.046, 7.57], [2.252, 2.148, 7.644], [8.287, 1.457, 8.963], [6.29, 8.187, 9.086], [0.089, 6.228, 9.405], [2.308, 4.473, 9.567], [4.135, 1.976, 9.515], [5.009, 4.36, 9.623], [3.762, 7.81, 9.583], [8.072, 3.733, 9.76], [1.818, 6.795, 11.314], [6.801, 5.13, 11.372], [7.625, 7.664, 11.442], [0.152, 1.853, 11.439], [4.267, 5.948, 11.429], [5.933, 2.645, 11.486], [2.624, 0.972, 11.52], [5.139, 0.159, 11.534], [3.397, 3.42, 11.567], [1.014, 4.318, 11.822], [0.981, 0.131, 13.255], [5.149, 4.342, 13.253], [0.116, 6.054, 13.268], [6.829, 0.982, 13.279], [5.965, 6.803, 13.272], [7.574, 3.467, 13.312], [3.434, 7.615, 13.274], [4.318, 1.834, 13.29], [2.709, 5.197, 13.304], [1.819, 2.568, 13.33], [3.489, 3.492, 15.07], [5.964, 2.645, 15.101], [0.145, 1.807, 15.09], [2.648, 0.975, 15.11], [5.134, 0.153, 15.069], [7.626, 7.645, 15.108], [1.798, 6.809, 15.093], [4.312, 5.988, 15.112], [6.798, 5.158, 15.081], [0.977, 4.321, 15.051], [5.147, 4.32, 16.886], [4.308, 1.819, 16.885], [1.812, 2.663, 16.873], [0.977, 0.161, 16.903], [6.793, 0.99, 16.896], [5.974, 6.812, 16.901], [3.479, 7.638, 16.892], [2.637, 5.143, 16.882], [0.148, 5.972, 16.895], [7.634, 3.487, 16.883], [3.476, 3.483, 18.674], [5.972, 2.657, 18.692], [0.153, 1.829, 18.693], [2.644, 0.988, 18.686], [5.136, 0.166, 18.699], [7.628, 7.644, 18.702], [1.812, 6.809, 18.69], [4.307, 5.979, 18.692], [6.803, 5.144, 18.7], [0.983, 4.315, 18.692], [5.13, 4.314, 20.492], [4.3, 1.835, 20.491], [1.822, 2.66, 20.489], [0.988, 0.16, 20.494], [6.808, 0.999, 20.498], [5.962, 6.815, 20.49], [3.469, 7.643, 20.498], [2.65, 5.138, 20.482], [0.155, 5.972, 20.491], [7.633, 3.484, 20.508], [3.478, 3.494, 22.302], [5.974, 2.655, 22.292], [0.174, 1.826, 22.307], [2.641, 0.988, 22.29], [5.124, 0.172, 22.298], [7.633, 7.637, 22.267], [1.819, 6.785, 22.292], [4.306, 5.99, 22.301], [6.787, 5.159, 22.289], [0.987, 4.317, 22.294]]}}], "notes_on_the_results": {"notes": ["in its cell the two crystals have mixed, so the interface isn't abrupt: the barrier there is that of the mixed layer found, and not of the contact's own crystal and face, and the interface energy includes the heat of that reaction, as far as this thin cell and short search let it go", "the search could add or remove atoms at the chemical potentials given, as if from a reservoir, and the interface energy includes what that gained; had the two crystals been their only source, with pure elements left over or the alloy's proportions shifted, the same cells would give 0.84 J/m², or less if those elements reacted in turn", "along (001) this ordered alloy is a stack of pure planes, and the search tried only three of each face's four endings, so which parent compound's layer meets the contact, and a surplus of up to a plane, may come from that limit or from only a slight preference"]}, "run_times": ["structure search with the learned potential PET-MAD (154 atoms): 682 s on 16 vCPUs (Intel Xeon).", "r²SCAN relaxation in our DFT code (154 atoms): 700 s on 16 vCPUs (Intel Xeon).", "r²SCAN single point in our DFT code (154 atoms): 542 s on 60 vCPUs (AMD EPYC)."]}